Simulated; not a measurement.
{"formula": "Li5Mn5O12", "space_group": "C2/m", "property": "altermagnetism and spin splitting", "method": {"name": "r²SCAN+U (U = 1.7 eV on Mn)", "program": "dft", "known_error": "Its classing of a given order agreed with a second analysis for all 137 antiferromagnets in our tests, so it is as sure as the calculated order and structure."}, "notes": ["The remaining notes are on the crystal's structure and ground state.", "In our tests on oxides, the gap in r²SCAN with a U missed measured ones by 0.5 eV on average, and was about as often too wide as too narrow.", "r²SCAN+U can choose the wrong magnetic order, or give one to a crystal that really has none."], "structure": {"cell": {"a": 4.925, "b": 8.764, "c": 10.252, "beta": 99.37}, "sites": [["Li", "2a", 0, 0, 0], ["Li", "8j", 0.2194, 0.1582, 0.2072], ["Mn", "2d", 0, 0.5, 0.5], ["Mn", "4g", 0, 0.3373, 0], ["Mn", "4h", 0, 0.1661, 0.5], ["O", "4i", 0.1953, 0, 0.5931], ["O", "4i", 0.3773, 0, 0.1019], ["O", "8j", 0.1407, 0.1859, 0.8956], ["O", "8j", 0.2107, 0.3229, 0.5999]], "relaxed_in": "r²SCAN+U (U = 1.7 eV on Mn)", "starting_structure": "a calculated one from the Alexandria database"}, "values": {"is_altermagnet": false, "largest_spin_moment_within_a_sphere_μB": 3.3}, "ground_state": {"method": "r²SCAN+U", "program": "dft", "energy_above_hull_meV_per_atom": 75, "magnetic_order": "antiferromagnetic"}, "notes_on_the_results": {"notes": ["In the calculated order, spins are opposed in all of the Mn2–Mn2 pairs at 2.85 Å and in all of the Mn1–Mn3 pairs at 2.86 Å. An element's sites are numbered as they come in the structure. The real crystal's pattern can be another.", "It isn't an altermagnet, since a translation takes one spin's atoms to the other's, which makes the two spins' bands the same at every k-point. None of the orders that were searched is one.", "The remaining notes are on the crystal's structure and ground state.", "The crystal's relaxation began in space group P-1 with 22 atoms in the primitive cell, and ended within 0.03 Å of the higher symmetry of space group C2/m."]}}